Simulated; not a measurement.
{"formula": "TaB2", "space_group": "P6/mmm", "property": "vacancy", "of": {"defect": "Ta vacancy", "charge": 0}, "method": {"name": "r²SCAN supercell, relaxed in a fixed cell", "program": "dft", "known_error": "In 25 pure metals the vacancy's energy was 0.3 eV from the measured one on average and up to 1.1 eV off; no alloy or metallic compound was checked, and of magnetic compounds only two oxides, whose O vacancies were 0.3 and 0.9 eV too high."}, "notes": ["It is in a supercell of 81 atoms that repeats every 9.3 Å.", "In the compound the chemical potential of Ta is at most its element's, and wherever it is lower, the vacancy costs less by as much.", "The values leave out spin–orbit coupling."], "structure": {"cell": {"a": 3.09, "c": 3.306}, "sites": [["Ta", "1a", 0, 0, 0], ["B", "2d", "1/3", "2/3", 0.5]], "relaxed_in": "r²SCAN", "starting_structure": "a measured one from the Crystallography Open Database"}, "values": {"formation_energy_with_its_atom_put_in_its_element_eV": 0.08, "the_same_with_no_atom_moved_eV": 0.33, "element_as": "bcc Ta (space group Im-3m)", "change_of_net_moment_muB": 0.0}, "ground_state": {"method": "r²SCAN", "program": "dft", "energy_above_hull_meV_per_atom": 64, "magnetic_order": "none"}, "notes_on_the_results": {"notes": ["Relaxing moves the nearest atoms: 12 B by 0.05 Å inwards on average.", "A learned potential (PET-OMat) gave DFT its first guess, and found no other low minimum by pushing the atoms around this vacancy."]}, "run_times": {"this_property": ["The learned potential PET-OMat, relaxations of a supercell with a vacancy (80 atoms, 1 defect position): 37 s on 16 vCPUs (AMD EPYC).", "r²SCAN relaxation in a fixed cell, 2 runs (3×3×3 k-mesh, 4 steps): 55 s (81 atoms) and 69 s (80 atoms) on 16 vCPUs (AMD EPYC).", "r²SCAN single point, 4 runs (80 atoms): from 8 s (3×3×3 k-mesh) to 67 s (3×3×3 k-mesh, spin-polarised) on 16 vCPUs, summing to 2.2 min.", "r²SCAN single point, 2 runs (3 atoms): 1 s (9×9×9 k-mesh) and 3 s (7,938 k-points) on 4 vCPUs (AMD EPYC).", "Together these used 78 vCPU-minutes.", "Its runs, timed or not, include those on the perfect crystal, but not any shared ones behind its element's energy."]}}